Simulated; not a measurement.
{"formula": "TeSe", "space_group": "I4/m", "property": "plasma frequency and Fermi velocity", "method": {"name": "r²SCAN+rVV10", "program": "The DFT code and BoltzTraP2 26.3.1", "known_error": "In our tests on 28 metals, its plasma frequencies missed the measured ones by 13% in the median and were mostly too high, most of all in the magnets Fe and FeSn, at 1.7 and 2.6 times the measured."}, "notes": ["BoltzTraP2 interpolated the bands from 2547 irreducible k-points. The sums over the Fermi surface are at 300 K, without spin–orbit coupling. The plasma frequency is Drude's, unscreened. All electrons are taken to have one mean free path λ, which isn't calculated. Correlations that make electrons heavier are left out."], "caution": "Some of these results are doubtful; see the notes after them.", "values": {"plasma_frequency_eV": 5.99, "rms_fermi_velocity_1e5_m_per_s": 10.3, "resistivity_times_mean_free_path_1e-16_ohm_m2": 15.9, "lowest_plasma_frequency_eV": 2.24, "highest_plasma_frequency_eV": 9.88, "resistivity_times_mean_free_path_along_best_axis_1e-16_ohm_m2": 6.47, "resistivity_times_mean_free_path_along_worst_axis_1e-16_ohm_m2": 59.6}, "structure": {"cell": {"a": 8.998, "c": 5.848}, "sites": [["Te", "8h", 0.097, 0.2618, 0], ["Se", "8h", 0.2134, 0.6106, 0]], "relaxed_in": "r²SCAN+rVV10", "starting_structure": "a calculated one from the Alexandria database"}, "ground_state": {"method": "r²SCAN+rVV10", "program": "dft", "energy_above_hull_meV_per_atom": 134, "magnetic_order": "none"}, "notes_on_the_results": {"notes": ["The plasma frequency is 2.24 eV in the ab plane and 9.88 along c, with a root mean square of 5.99. On their own k-mesh, these sums have 0.39 states per eV and atom at the Fermi level.", "The resistivity times λ is 59.6 × 10⁻¹⁶ Ω m² in the ab plane and 6.47 along c, with a harmonic mean of 15.9.", "Its free electrons move almost only along one direction. Such a metal often opens a gap by a Peierls distortion, which needs a larger cell or less symmetry than the relaxation allows.", "The remaining notes are on the crystal's structure and ground state.", "The crystal's relaxation moved far from the starting structure.", "Another structure of this formula, one from the Materials Project in space group P1, whose strongest bonds, judged by their lengths, form chains, lies 133 meV per atom below the crystal."]}, "run_times": {"this_property": ["r²SCAN+rVV10 single point with band energies, 10 runs (8 atoms, 180 k-points): from 7 s (bands at 50 k-points) to 35 s (bands at 1,274 k-points) on 16 vCPUs (AMD EPYC), summing to 3.4 min.", "BoltzTraP2, band interpolation and Boltzmann transport, 5 runs (8 atoms, 7 bands): from 6 s (50 irreducible k-points) to 36 s (2,547 irreducible k-points) on 4 vCPUs (Intel Xeon), summing to 68 s.", "Together these used 58 vCPU-minutes."]}}